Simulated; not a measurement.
{"formula": "La2Rh4ZnAs3", "space_group": "P-4m2", "property": "plasma frequency and Fermi velocity", "method": {"name": "r²SCAN", "program": "The DFT code and BoltzTraP2 26.3.1", "known_error": "In our tests on 28 metals, its plasma frequencies missed the measured ones by 13% in the median and were mostly too high, most of all in the magnets Fe and FeSn, at 1.7 and 2.6 times the measured."}, "notes": ["BoltzTraP2 interpolated the bands from 276 irreducible k-points. The sums over the Fermi surface are at 300 K, without spin–orbit coupling. The plasma frequency is Drude's, unscreened. All electrons are taken to have one mean free path λ, which isn't calculated. Correlations that make electrons heavier are left out."], "values": {"plasma_frequency_eV": 3.05, "rms_fermi_velocity_1e5_m_per_s": 3.6, "resistivity_times_mean_free_path_1e-16_ohm_m2": 21.1, "lowest_plasma_frequency_eV": 1.77, "highest_plasma_frequency_eV": 3.52, "resistivity_times_mean_free_path_along_best_axis_1e-16_ohm_m2": 16.1, "resistivity_times_mean_free_path_along_worst_axis_1e-16_ohm_m2": 57.1}, "structure": {"cell": {"a": 4.244, "c": 10.202}, "sites": [["La", "2g", 0, 0.5, 0.2541], ["Rh", "1a", 0, 0, 0], ["Rh", "1b", 0.5, 0.5, 0], ["Rh", "2g", 0, 0.5, 0.6267], ["Zn", "1c", 0.5, 0.5, 0.5], ["As", "1d", 0, 0, 0.5], ["As", "2g", 0, 0.5, 0.865]], "relaxed_in": "r²SCAN", "starting_structure": "a calculated one from the Alexandria database"}, "ground_state": {"method": "r²SCAN", "program": "dft", "energy_above_hull_meV_per_atom": 27, "magnetic_order": "none"}, "notes_on_the_results": {"notes": ["The plasma frequency is 3.52 eV in the ab plane and 1.77 along c, with a root mean square of 3.05. On their own k-mesh, these sums have 0.50 states per eV and atom at the Fermi level.", "The resistivity times λ is 16.1 × 10⁻¹⁶ Ω m² in the ab plane and 57.1 along c, with a harmonic mean of 21.1."]}, "run_times": {"this_property": ["r²SCAN single point with band energies (10 atoms, 256 k-points, bands at 50 k-points): 28 s on 4 vCPUs (AMD EPYC).", "r²SCAN single point with band energies, 4 runs (10 atoms, 256 k-points): from 12 s (bands at 126 k-points) to 24 s (bands at 320 k-points) on 16 vCPUs (AMD EPYC), summing to 81 s.", "BoltzTraP2, band interpolation and Boltzmann transport, 3 runs (10 atoms, 8 bands): from 3 s (126 irreducible k-points) to 4 s (276 irreducible k-points) on 4 vCPUs (AMD EPYC), summing to 11 s.", "Together these used 24 vCPU-minutes."]}}